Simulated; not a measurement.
{"formula": "Ni2Pd5Au5", "space_group": "C2/m", "property": "plasma frequency and Fermi velocity", "method": {"name": "r²SCAN", "program": "The DFT code and BoltzTraP2 26.3.1", "known_error": "In our tests on 28 metals, its plasma frequencies missed the measured ones by 13% in the median and were mostly too high, most of all in the magnets Fe and FeSn, at 1.7 and 2.6 times the measured."}, "notes": ["BoltzTraP2 interpolated the bands from 6860 irreducible k-points. The sums over the Fermi surface are at 300 K, without spin–orbit coupling. The plasma frequency is Drude's, unscreened. All electrons are taken to have one mean free path λ, which isn't calculated. Correlations that make electrons heavier are left out.", "These are the figures of the magnetic order that is given, and can change much with that order.", "The remaining notes are on the crystal's structure and ground state.", "r²SCAN can give a metal moments that are too large, or that the real one lacks, and can choose the wrong order."], "caution": "The crystal's structure or ground state is in some doubt; see the notes after the results.", "values": {"plasma_frequency_eV": 4.99, "rms_fermi_velocity_1e5_m_per_s": 4.96, "resistivity_times_mean_free_path_1e-16_ohm_m2": 12.7, "lowest_plasma_frequency_eV": 4.45, "highest_plasma_frequency_eV": 5.45, "resistivity_times_mean_free_path_along_best_axis_1e-16_ohm_m2": 10.6, "resistivity_times_mean_free_path_along_worst_axis_1e-16_ohm_m2": 15.1, "spin_polarisation_of_current_percent": 43}, "structure": {"cell": {"a": 12.067, "b": 3.922, "c": 8.789, "beta": 117.28}, "sites": [["Ni", "4i", 0.3323, 0, 0.0028], ["Pd", "2a", 0, 0, 0], ["Pd", "4i", 0.0904, 0, 0.7665], ["Pd", "4i", 0.1671, 0, 0.5006], ["Au", "2d", 0, 0.5, 0.5], ["Au", "4i", 0.2483, 0, 0.2336], ["Au", "4i", 0.419, 0, 0.7566]], "relaxed_in": "r²SCAN", "starting_structure": "a calculated one from the Alexandria database"}, "ground_state": {"method": "r²SCAN", "program": "dft", "energy_above_hull_meV_per_atom": 56, "magnetic_order": "ferromagnetic", "kind_of_order_is_decided_in_this_method": false}, "notes_on_the_results": {"notes": ["The plasma frequency is 5.45 eV at 14° from the normal to the bc plane, 5.02 along b and 4.45 at 14° from c, with a root mean square of 4.99.", "The resistivity times λ is 10.6 × 10⁻¹⁶ Ω m² at 6° from a, 13.2 along b and 15.1 at 6° from the normal to the ab plane, with a harmonic mean of 12.7.", "The mean plasma frequency is 4.22 eV for the majority spin and 2.66 eV for the minority spin, which add in squares. In these sums the two spins have 0.16 and 0.43 states per eV and atom, with root-mean-square velocities of 8.01 and 3.11 × 10⁵ m/s. With one relaxation time, the current's spin polarisation is 43%, in favour of the majority spin.", "The remaining notes are on the crystal's structure and ground state.", "The magnetic order is undecided, since the lowest states are too close to rank with confidence."]}, "run_times": {"this_property": ["r²SCAN single point with band energies, 34 runs (12 atoms, 640 k-points, spin-polarised): from 45 s (bands at 340 k-points) to 2.5 min (bands at 381 k-points) on 16 vCPUs, summing to 54 min.", "BoltzTraP2, band interpolation and Boltzmann transport, 4 runs (12 atoms, 16 bands): from 22 s (124 irreducible k-points) to 34 s (2,378 irreducible k-points) on 4 vCPUs (AMD EPYC), summing to 1.7 min.", "BoltzTraP2, band interpolation and Boltzmann transport (12 atoms, 16 bands, 6,860 irreducible k-points): 2.2 min on 32 vCPUs (AMD EPYC).", "Together these used 16 vCPU-hours."]}}